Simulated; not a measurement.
{"material": "amorphous SiO₂/largely crystalline HfO₂ with an oxide layer of 75% Al and 25% Ca", "family": "dipole layers between amorphous silica and largely crystalline hafnia", "design": {"dopant": "Ca", "codopant": "Al", "share": 75}, "added_cations_1e14_per_cm2": {"Al": 5.44, "Ca": 1.81}, "method": "Learned potentials made this structure. NEP89 quenched the two films, and PET-MAD relaxed them, and then, with every mass set to 25 u, melted the middle of the stack at 5000 K, held it at 3200 K for 4.5 ps, cooled it to 1400 K in 9 ps and then to 100 K, and relaxed it. r²SCAN at 500 eV (PAW, Γ point, dipole correction) then relaxed it for up to 12 steps, towards 0.12 eV/Å. Atoms tagged 0 stayed where the potentials put them, and those tagged 2 moved as one body. The undoped stacks' and crystalline oxides' values were calculated beforehand in the DFT code, with the same PAW files. A threshold shift is the vacuum step of a blank, which is the same stack with a layer of HfO₂, less this stack's.", "check_against_measurements": "This method missed its check: for six elements, differences between mean shifts were 0.32 V off, where 0.25 was allowed and predicting no change gives 0.44. That supports a large change's direction, and not its size. The other quantities are unchecked. Measured with Al alone, in other stacks: +40 mV for each 10¹⁴/cm² (Suarez-Segovia et al., IEEE Electron Device Letters), and +0.12 V for 0.56 nm of its oxide (Zheng et al., IEEE Transactions on Electron Devices, 2022). No measured shift was compared for Ca.", "limits": "There is no silicon channel, gate metal or fixed charge, and the layer was put at the interface by hand. The potentials have no explicit long-range electrostatics. PET-MAD's energies favour large dipoles more than r²SCAN's do, so it probably exaggerates differences between layers. The slab's free faces can set its gap. The melt's height is fixed by an assumed volume for each oxide, which the added thickness mostly repeats.", "note": "This is one small glass. Its step scatters from glass to glass by 0.6 to 1.2 V, depending on the layer, so only the mean of many is a prediction. A state's shares are as the DFT code divides it among the atoms, and another division would give other shares.", "zero_of_the_shifts": "The blank only adds HfO₂ to HfO₂, which should shift nothing, yet its vacuum step lies 0.26 ± 0.05 V from that of the stack with no layer, for an unknown cause. So the zero of these shifts is unsure by about that much, and those from the blank were mostly more negative than the measured ones. This layer's mean shift is negative from the blank and positive from the stack with no layer, so the calculation doesn't show which way it moves a threshold.", "threshold_shift_of_all_cells_V": {"mean": -0.211, "standard_error": 0.076, "cells": 126, "mean_from_the_stack_with_no_layer": 0.06}, "r2SCAN": {"vacuum_step_hafnia_less_silica_eV": -0.92, "slab_gap_eV": 3.998, "highest_filled_state_shares": {"O": 0.95, "Si": 0.0, "Hf": 0.0, "Al": 0.04, "Ca": 0.0}, "lowest_empty_state_shares": {"O": 0.41, "Si": 0.01, "Hf": 0.52, "Al": 0.04, "Ca": 0.01}, "threshold_shift_V": -0.309, "largest_force_left_eV_per_angstrom": 0.102, "dopants": {"Al": {"effective_coordination_number": 3.89, "oxygen_bond_angstrom": 1.773, "share_of_its_oxygens_on_Si": 0.37, "share_of_its_oxygens_on_Hf": 0.53}, "Ca": {"effective_coordination_number": 5.04, "oxygen_bond_angstrom": 2.317, "share_of_its_oxygens_on_Si": 0.27, "share_of_its_oxygens_on_Hf": 0.73}}, "Si_O_Si_bridges": 44, "oxygens_on_one_Si": 8, "O_O_bonds": 0}, "structure_from_the_learned_potentials": {"cell_angstrom": [10.5, 10.5, 29.0], "elements": "O Si O O Si Si O O O O O Si O Si O Si O O Si O O O O Si Si O Si O Si O Si O O O Si Si O O Si O O O Si O Si O Si Si Si O O O Si Si O O O Si O O O O O O O Si O O O O O O O O O Hf Hf O O O O O O O O Hf O O O O O O O Hf O O O O O O Hf Hf O O O O Hf O Hf Hf O O O Hf Hf O O O O Hf O O O Hf O Hf O O O Hf Hf Hf O Hf O Hf O Hf Hf Hf Hf O O Hf O O O Al Ca O Al O O O O Al O O Al O Al Al Ca", "tags": "1000001100100110001011011011110010101011100100010011000011100010000010102122111222221221122212122111122111111221111212211121222222222211112211111111111111111111111", "positions_angstrom": [[8.369, 9.361, 9.819], [5.124, 1.172, 6.427], [5.323, 3.706, 8.765], [8.865, 1.651, 6.13], [7.66, 2.62, 6.649], [10.136, 1.412, 7.1], [7.528, 1.265, 12.467], [3.535, 0.532, 10.564], [8.237, 4.099, 6.397], [4.528, 6.225, 8.771], [1.348, 4.858, 11.711], [8.641, 9.618, 8.257], [7.549, 8.554, 5.406], [3.304, 1.087, 12.066], [2.882, 2.643, 12.155], [0.167, 6.698, 8.791], [8.772, 8.165, 7.555], [3.753, 8.69, 9.232], [2.802, 9.94, 9.608], [9.89, 0.076, 7.979], [9.69, 4.347, 10.346], [4.821, 1.018, 12.728], [0.75, 8.021, 7.995], [10.385, 5.472, 11.318], [0.911, 9.711, 11.956], [2.434, 0.303, 8.291], [7.274, 8.657, 10.817], [9.648, 5.907, 12.646], [2.176, 3.633, 11.068], [3.291, 4.269, 10.116], [5.025, 7.752, 8.816], [9.002, 6.321, 5.587], [6.04, 1.852, 10.5], [10.246, 2.674, 8.129], [9.132, 1.269, 11.943], [6.013, 2.256, 8.962], [9.968, 10.387, 11.767], [3.163, 4.462, 7.368], [10.149, 2.908, 9.745], [10.206, 5.212, 16.411], [6.223, 9.797, 11.321], [3.552, 1.296, 6.047], [1.809, 5.321, 7.066], [2.123, 0.108, 12.664], [9.44, 5.14, 6.615], [1.423, 5.681, 8.619], [2.34, 0.419, 6.681], [8.856, 6.119, 16.053], [8.935, 7.883, 5.947], [7.305, 10.165, 7.533], [1.544, 9.347, 10.502], [9.849, 2.066, 13.11], [4.047, 4.688, 8.76], [1.264, 8.144, 6.446], [5.156, 1.198, 8.065], [0.493, 4.634, 6.345], [6.265, 7.754, 9.893], [6.126, 0.822, 11.736], [9.118, 1.873, 10.443], [9.471, 5.82, 8.093], [0.996, 1.225, 6.276], [10.416, 8.448, 5.542], [8.925, 7.217, 14.904], [2.024, 6.709, 6.199], [6.22, 2.295, 5.937], [6.49, 9.203, 6.484], [7.465, 2.416, 8.253], [5.609, 8.139, 7.34], [10.438, 6.844, 10.376], [2.268, 9.375, 6.159], [1.166, 2.645, 10.263], [5.518, 10.246, 5.75], [4.402, 5.062, 23.544], [2.941, 1.535, 19.745], [6.887, 10.311, 21.777], [8.362, 3.312, 23.164], [9.538, 6.801, 19.454], [2.939, 8.57, 19.588], [2.673, 3.187, 17.866], [1.637, 3.308, 21.778], [4.404, 8.56, 23.541], [6.884, 3.312, 21.781], [9.609, 3.32, 21.576], [4.405, 1.561, 23.541], [3.676, 8.033, 17.199], [5.772, 5.062, 22.071], [4.362, 10.313, 21.584], [0.266, 1.65, 19.934], [8.194, 1.514, 19.65], [1.637, 6.808, 21.78], [1.962, 1.556, 23.591], [9.657, 1.564, 23.53], [5.311, 10.459, 17.921], [0.523, 5.059, 22.063], [0.232, 10.381, 18.042], [7.216, 8.563, 23.592], [1.962, 5.056, 23.593], [2.774, 10.469, 17.656], [3.124, 8.744, 14.776], [8.087, 3.299, 17.896], [1.523, 1.558, 18.305], [0.526, 8.557, 22.061], [4.358, 6.814, 21.586], [5.489, 5.028, 19.961], [8.345, 8.463, 19.55], [6.595, 1.478, 16.022], [6.721, 1.589, 18.147], [5.53, 3.37, 17.991], [4.323, 9.667, 16.259], [0.527, 1.558, 22.06], [7.217, 1.56, 23.591], [5.458, 8.604, 19.933], [1.043, 0.455, 15.1], [9.254, 10.249, 19.436], [4.077, 3.373, 19.41], [1.962, 8.56, 23.592], [2.483, 5.674, 16.247], [6.886, 6.811, 21.782], [1.639, 10.309, 21.775], [1.504, 4.963, 17.8], [5.621, 6.566, 17.96], [1.134, 8.267, 16.142], [9.655, 5.064, 23.537], [9.395, 3.293, 19.558], [9.657, 8.56, 23.532], [8.363, 6.81, 23.165], [4.357, 3.317, 21.586], [9.61, 6.812, 21.576], [7.215, 5.061, 23.594], [3.108, 3.307, 23.17], [8.363, 10.31, 23.162], [5.774, 1.561, 22.07], [9.613, 10.312, 21.576], [3.109, 10.308, 23.167], [0.27, 8.648, 19.938], [6.774, 5.003, 18.276], [0.147, 3.175, 17.836], [4.281, 6.911, 19.432], [3.109, 6.807, 23.17], [5.775, 8.562, 22.069], [4.11, 10.318, 19.53], [8.231, 5.128, 19.665], [0.26, 4.917, 19.861], [1.447, 8.754, 18.204], [0.723, 6.849, 18.268], [3.037, 5.293, 19.19], [9.325, 2.407, 15.554], [7.504, 10.44, 15.852], [6.81, 8.454, 17.982], [8.364, 6.671, 17.538], [2.648, 7.332, 15.908], [5.474, 1.583, 19.889], [8.76, 10.403, 14.696], [7.987, 10.423, 17.631], [8.053, 8.069, 12.081], [9.326, 3.669, 16.635], [7.85, 4.806, 15.839], [6.163, 9.229, 15.787], [1.37, 9.32, 14.725], [0.538, 8.603, 13.168], [10.021, 1.122, 14.656], [9.274, 7.517, 13.212], [7.469, 2.829, 14.461]]}, "structure_after_r2SCAN": {"cell_angstrom": [10.5, 10.5, 29.0], "elements": "O Si O O Si Si O O O O O Si O Si O Si O O Si O O O O Si Si O Si O Si O Si O O O Si Si O O Si O O O Si O Si O Si Si Si O O O Si Si O O O Si O O O O O O O Si O O O O O O O O O Hf Hf O O O O O O O O Hf O O O O O O O Hf O O O O O O Hf Hf O O O O Hf O Hf Hf O O O Hf Hf O O O O Hf O O O Hf O Hf O O O Hf Hf Hf O Hf O Hf O Hf Hf Hf Hf O O Hf O O O Al Ca O Al O O O O Al O O Al O Al Al Ca", "tags": "1000001100100110001011011011110010101011100100010011000011100010000010102122111222221221122212122111122111111221111212211121222222222211112211111111111111111111111", "positions_angstrom": [[8.38, 9.382, 9.817], [5.124, 1.172, 6.427], [5.323, 3.706, 8.765], [8.865, 1.651, 6.13], [7.66, 2.62, 6.649], [10.136, 1.412, 7.1], [7.555, 1.347, 12.471], [3.566, 0.538, 10.548], [8.237, 4.099, 6.397], [4.528, 6.225, 8.771], [1.371, 4.872, 11.728], [8.641, 9.618, 8.257], [7.549, 8.554, 5.406], [3.344, 1.107, 12.045], [2.914, 2.66, 12.134], [0.167, 6.698, 8.791], [8.772, 8.165, 7.555], [3.753, 8.69, 9.232], [2.817, 9.951, 9.603], [9.89, 0.076, 7.979], [9.714, 4.371, 10.368], [4.841, 1.035, 12.728], [0.75, 8.021, 7.995], [10.414, 5.498, 11.339], [0.919, 9.776, 11.921], [2.434, 0.303, 8.291], [7.288, 8.685, 10.818], [9.712, 5.983, 12.674], [2.183, 3.646, 11.066], [3.294, 4.291, 10.117], [5.025, 7.752, 8.816], [9.002, 6.321, 5.587], [6.043, 1.859, 10.5], [10.246, 2.674, 8.129], [9.142, 1.358, 11.941], [6.013, 2.256, 8.962], [9.987, 10.48, 11.786], [3.163, 4.462, 7.368], [10.155, 2.93, 9.744], [10.352, 5.605, 16.422], [6.274, 9.835, 11.359], [3.552, 1.296, 6.047], [1.809, 5.321, 7.066], [2.149, 0.137, 12.633], [9.44, 5.14, 6.615], [1.423, 5.681, 8.619], [2.34, 0.419, 6.681], [8.995, 6.476, 16.036], [8.935, 7.883, 5.947], [7.305, 10.165, 7.533], [1.531, 9.396, 10.47], [9.89, 2.272, 12.997], [4.047, 4.688, 8.76], [1.264, 8.144, 6.446], [5.156, 1.198, 8.065], [0.493, 4.634, 6.345], [6.255, 7.794, 9.903], [6.166, 0.862, 11.763], [9.107, 1.902, 10.416], [9.471, 5.82, 8.093], [0.996, 1.225, 6.276], [10.416, 8.448, 5.542], [9.055, 7.541, 14.864], [2.024, 6.709, 6.199], [6.22, 2.295, 5.937], [6.49, 9.203, 6.484], [7.465, 2.416, 8.253], [5.609, 8.139, 7.34], [10.458, 6.857, 10.376], [2.268, 9.375, 6.159], [1.177, 2.664, 10.252], [5.518, 10.246, 5.75], [4.544, 5.482, 23.508], [3.092, 1.935, 19.721], [7.028, 10.73, 21.741], [8.503, 3.731, 23.128], [9.688, 7.214, 19.42], [3.081, 8.998, 19.544], [2.832, 3.596, 17.857], [1.778, 3.728, 21.742], [4.546, 8.98, 23.505], [7.025, 3.732, 21.745], [9.75, 3.739, 21.54], [4.546, 1.981, 23.505], [3.801, 8.427, 17.185], [5.913, 5.482, 22.035], [4.503, 10.733, 21.548], [0.414, 2.06, 19.905], [8.34, 1.925, 19.616], [1.778, 7.228, 21.744], [2.104, 1.976, 23.555], [9.798, 1.983, 23.494], [5.451, 10.877, 17.862], [0.664, 5.478, 22.027], [0.389, 10.799, 18.005], [7.358, 8.982, 23.556], [2.103, 5.475, 23.557], [2.926, 10.886, 17.588], [3.266, 9.069, 14.732], [8.255, 3.702, 17.857], [1.683, 1.967, 18.287], [0.668, 8.977, 22.025], [4.499, 7.233, 21.55], [5.642, 5.44, 19.925], [8.499, 8.87, 19.497], [6.812, 1.926, 15.984], [6.878, 2.002, 18.113], [5.687, 3.778, 17.962], [4.427, 10.058, 16.221], [0.668, 1.977, 22.024], [7.358, 1.98, 23.555], [5.606, 9.023, 19.884], [1.19, 0.76, 14.982], [9.408, 10.66, 19.396], [4.237, 3.787, 19.38], [2.104, 8.979, 23.556], [2.635, 6.048, 16.227], [7.027, 7.23, 21.746], [1.78, 10.728, 21.739], [1.654, 5.357, 17.78], [5.77, 6.972, 17.928], [1.277, 8.628, 16.106], [9.796, 5.483, 23.501], [9.548, 3.699, 19.524], [9.798, 8.979, 23.496], [8.504, 7.229, 23.129], [4.498, 3.736, 21.55], [9.751, 7.232, 21.54], [7.356, 5.48, 23.558], [3.249, 3.727, 23.134], [8.504, 10.729, 23.126], [5.915, 1.98, 22.034], [9.754, 10.731, 21.54], [3.25, 10.727, 23.131], [0.416, 9.07, 19.894], [6.924, 5.412, 18.252], [0.308, 3.56, 17.802], [4.418, 7.335, 19.39], [3.25, 7.227, 23.134], [5.916, 8.981, 22.033], [4.268, 10.73, 19.494], [8.383, 5.537, 19.635], [0.412, 5.319, 19.822], [1.592, 9.163, 18.151], [0.884, 7.254, 18.258], [3.19, 5.71, 19.167], [9.583, 2.84, 15.442], [7.635, 10.85, 15.826], [6.952, 8.862, 17.94], [8.494, 7.054, 17.5], [2.8, 7.698, 15.885], [5.626, 1.994, 19.849], [8.9, 10.782, 14.692], [8.135, 10.829, 17.596], [8.101, 8.078, 12.048], [9.497, 4.037, 16.595], [8.019, 5.156, 15.793], [6.273, 9.673, 15.729], [1.5, 9.614, 14.64], [0.587, 8.698, 13.148], [10.174, 1.463, 14.606], [9.384, 7.64, 13.166], [7.688, 3.223, 14.39]]}, "run_times": ["melt and quench of 2 cells with the learned potential PET-MAD, 64 runs (163 atoms): 1,989 to 5,285 s each on 4 vCPUs (AMD EPYC, Intel Xeon).", "r²SCAN relaxation, 127 runs (163 atoms): 100 to 832 s each on 16 vCPUs (AMD EPYC, Intel Xeon).", "HSE06 single point, 4 runs (163 atoms): 403 to 799 s each on 16 vCPUs (AMD EPYC, Intel Xeon)."]}